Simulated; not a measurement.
{"formula": "BaP3", "space_group": "C2/m", "property": "point defect", "of": {"defect": "C on P's site", "site": ["P", "4i", 0.4079, 0, 0.0194]}, "method": {"name": "r²SCAN+rVV10 supercell at one k-point, searched from several starting structures in PBEsol, corrected for its size, and set against HSE06's band edges", "program": "VASP 6.6.1, with our DFT code for the band edges and the permittivity, and pydefect 0.10.1 for the correction", "known_error": "Twenty-four acceptors' levels were 0.26 eV from measured ones on average, and mostly too deep; formation energies were 0.5 eV off for Schottky and Frenkel pairs, nearly all in halides, and a like calculation of neutral oxygen vacancies was 0.8 eV off."}, "notes": ["Charges from +3 to −1 were calculated, in a supercell of 48 atoms whose images lie 9.5 Å apart. There, at one mean-value k-point, away from Γ, VASP relaxed 15 defect structures with PBEsol, and then, with r²SCAN+rVV10, the best at each charge that the defect held. A relaxation stops, often at its first step in the second functional, once it is predicted to gain under 4 meV more in the first or 8 meV in the second, and that gain is counted. One that runs out of steps may have up to 50 meV left. The size correction (after Kumagai and Oba) uses a static permittivity of 12.2 to 15.1 by axis. Of two sites it is on the one that is lowest at a charge of −1, by 0.44 eV in PBEsol. Its other charges were started only there, and on another site its levels may differ."], "caution": "Some of these results are doubtful; see the notes after them.", "values": {"host_band_gap_eV": 1.17, "stable_charges": [1, 0, -1], "transition_levels": [{"charges": "+1/0", "above_valence_band_eV": 0.27, "below_conduction_band_eV": 0.9}, {"charges": "0/-1", "above_valence_band_eV": 0.81, "below_conduction_band_eV": 0.36}], "formation_energy_with_fermi_level_at_valence_band_top_eV": {"+2": 2.19, "+1": 1.83, "0": 2.1, "-1": 2.91}, "formation_energy_with_fermi_level_in_mid_gap_eV": 2.1, "growth_for_these_energies": {"favours_the_defect": "most", "chemical_potentials_from_elements_at_0_K_eV": {"C": 0.0, "P": -0.35}, "in_equilibrium_with": ["elemental C", "solid BaP₂ from the Materials Project"]}, "unpaired_electrons": {"+1": 0, "0": 1, "-1": 0}, "capture_of_a_carrier": {"charge_before": -1, "captures": "hole", "zero_phonon_line_eV": 0.81, "relaxation_energy_eV": 0.3, "mean_phonon_energy_meV": 38, "huang_rhys_factor": 7.9, "classical_barrier_to_nonradiative_capture_eV": 0.22, "emission_peak_if_radiative_eV": 0.51, "emission_width_at_300_K_eV": 0.32}}, "structure": {"cell": {"a": 11.673, "b": 7.664, "c": 4.764, "beta": 112.63}, "sites": [["Ba", "4i", 0.1729, 0, 0.3139], ["P", "4i", 0.4079, 0, 0.0194], ["P", "8j", 0.0839, 0.2669, 0.7095]], "relaxed_in": "r²SCAN+rVV10", "starting_structure": "a calculated one from the Materials Project"}, "ground_state": {"method": "r²SCAN+rVV10", "program": "our DFT code", "energy_above_hull_meV_per_atom": 0, "magnetic_order": "none"}, "notes_on_the_results": {"notes": ["Aligned by the mean electrostatic potential, HSE06's valence-band top lies 0.28 eV below r²SCAN+rVV10's, and its conduction-band bottom 0.18 eV above r²SCAN+rVV10's, whose gap is 0.71 eV with the supercell's settings. Unless it is said below, a deep level stays put while those edges move, so its depth changes by that edge's shift.", "At a charge of −1, it has 3 P at 1.82 Å, where P had 3 P at 2.19 to 2.23 Å, and lies 0.3 Å off the site. At a charge of 0, with one unpaired electron and 52% of the atoms' spin on one C, it has 3 P at 1.81 Å, where P had 3 P at 2.19 to 2.23 Å, and lies 0.6 Å off the site. At a charge of +1, it has 3 P at 1.74 to 1.81 Å, where P had 3 P at 2.19 to 2.23 Å, and lies 0.7 Å off the site.", "At a charge of −1 the defect can capture a hole from the valence-band top, which frees 0.81 eV. The atoms then move, by 2.8 amu^½ Å in mass-weighted distance, and give 0.30 eV to phonons, so the emission peaks at 0.51 eV. Of that relaxation, 0.07 eV is the correction for the cell's size, mostly for the ions' polarisation beyond it. The motion and its forces are only those within the cell. By the forces that set off that motion, the phonons' mean energy is 38 meV, and so the Huang–Rhys factor is 7.9. That makes the band 0.25 eV wide at half its height in the cold, and 0.32 eV at 300 K. The two states' parabolas cross 0.22 eV up, which is the classical barrier to capture without light. Any error in HSE06's gap passes into these energies. Stiff modes rule the phonons' mean energy, so the Huang–Rhys factor is a lower bound. In our tests in GaN, this method's emission peaks were 0.15 to 0.9 eV too low.", "These numbers aren't settled, and are only for information. With the Fermi level at the valence-band top, the formation energy came out at 2.37 eV at a charge of +3.", "At a charge of +2, where it isn't stable, the last carriers may be the band's own, which only so small a cell holds near the defect. The level (+1/0) lies inside r²SCAN's own valence band, and would leave the gap if it moved with that edge to HSE06's. Only the nearest neighbours are listed, so longer bonds may be left out.", "The remaining notes are on the crystal's structure and ground state.", "At its size, the gap in r²SCAN+rVV10 is typically 20 to 40% too narrow, by our tests, and can be under half the real one."]}, "run_times": {"this_property": ["Our DFT code, r²SCAN single point, 2 runs (8 atoms): 3 s (45 k-points) and 5 s (192 k-points) on 4 vCPUs (AMD EPYC).", "Our DFT code, r²SCAN single point with band energies (8 atoms, 120 k-points, bands at 188 k-points): 5 s on 16 vCPUs (AMD EPYC).", "Our DFT code, r²SCAN single point with band energies, 4 runs (8 atoms): from 4 s (120 k-points, bands at 17 k-points) to 5 s (96 k-points, bands at 4 k-points) on 4 vCPUs (AMD EPYC), summing to 19 s.", "Our DFT code, HSE06 single point with band energies (8 atoms, 90 k-points, bands at 4 k-points): 1.9 min on 16 vCPUs (Intel Xeon).", "Our DFT code, r²SCAN DFPT Γ-point phonons, permittivity and Born charges with their ground state (8 atoms, 120 k-points, further k-points of its own for the field's response): 40 s on 16 vCPUs (Intel Xeon).", "pydefect, finite-size charge corrections, 37 runs: 2 to 4 s each on 4 vCPUs, summing to 91 s.", "Its runs, timed or not, include those on the perfect crystal, and any on an element, but not those behind its hull of competing phases."]}}